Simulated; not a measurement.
{"formula": "NaCaBeSi2O6F", "space_group": "P2_12_12_1", "property": "band gap", "method": {"name": "HSE06, without phonons or spin–orbit coupling, but for the values that name the coupling", "program": "dft"}, "notes": ["HSE06's band edges were sought on its k-mesh, at points where the ground state's bands lie at or near their edges, and where its own levels pointed to a narrower gap. So a place that symmetry doesn't fix is usually taken from those bands, and is only rough.", "Coordinates of k are in the reciprocal axes of the conventional cell."], "structure": {"cell": {"a": 7.38, "b": 7.401, "c": 9.941}, "sites": [["Na", "4a", 0.1054, 0.183, 0.2454], ["Ca", "4a", 0.0781, 0.1452, 0.7609], ["Be", "4a", 0.1206, 0.8589, 0.5332], ["Si", "4a", 0.0984, 0.8579, 0.0242], ["Si", "4a", 0.2349, 0.4907, 0.9998], ["O", "4a", 0.0784, 0.4119, 0.903], ["O", "4a", 0.0906, 0.8546, 0.8643], ["O", "4a", 0.1011, 0.4141, 0.4107], ["O", "4a", 0.1458, 0.657, 0.0904], ["O", "4a", 0.1779, 0.6622, 0.5949], ["O", "4a", 0.244, 0.992, 0.0901], ["F", "4a", 0.1232, 0.8519, 0.3738]], "relaxed_in": "r²SCAN", "starting_structure": "a measured one from the Crystallography Open Database"}, "values": {"band_gap_eV": 7.3, "gap_type": "indirect", "valence_top_at": "near k = (0.29, 0.46, 0.06)", "conduction_bottom_at": "Γ", "least_direct_gap_eV": 7.4, "least_direct_gap_at": "Γ", "band_gap_with_spin_orbit_eV": 7.3}, "ground_state": {"method": "r²SCAN", "program": "dft", "energy_above_hull_meV_per_atom": 0, "band_gap_eV": 6.19, "magnetic_order": "none"}, "notes_on_the_results": {"notes": ["Spin–orbit coupling doesn't change the gap in r²SCAN on this structure, and so is taken not to change HSE06's."], "on_the_method": {"known_error": "In our tests on 19 crystals other than halides to which it gave over 6 eV, HSE06 missed the measured gap, mostly an edge of absorption, by 0.65 eV on average, and was usually too narrow."}}, "run_times": {"this_property": ["HSE06 single point with band energies (48 atoms, 18 k-points, bands at 7 k-points): 78 s on 16 vCPUs (AMD EPYC).", "r²SCAN+SOC single point with band energies (48 atoms, 3×3×3 k-mesh, with a search for the band edges over many further k-points): 4.5 min on 16 vCPUs (AMD EPYC).", "Together these used 93 vCPU-minutes.", "Of these, the runs added for a study of the band edges with spin–orbit coupling (methods run: r²SCAN+SOC) used 73 vCPU-minutes.", "A calculation may also rest on runs that weren't added for it."]}}